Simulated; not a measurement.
{"formula": "CuAlSnS4", "space_group": "Imma", "property": "refractive index and optical absorption", "method": {"name": "r²SCAN by independent particles, moved to HSE06's gap, without excitons, local fields, phonons or spin–orbit coupling", "program": "dft", "known_error": "In our tests on 54 crystals with direct gaps over 1.2 eV, it missed the refractive index measured below the gap by 3% on average, while Abbe numbers were about a quarter too high, and absorption near the edge was often only half the measured."}, "notes": ["The onsets share the error of HSE06's gap. In our tests on 80 compounds of Cu or Ag, HSE06 missed the measured gap by 0.35 eV on average, and was usually too narrow.", "The remaining notes are on the crystal's structure and ground state.", "r²SCAN puts Cu's and Ag's filled d levels too high, so such a compound's gap is typically 0.6 to 1.1 eV too narrow, and can close."], "structure": {"cell": {"a": 7.151, "b": 7.288, "c": 10.189}, "sites": [["Cu", "4e", 0, 0.25, 0.6333], ["Al", "4c", 0.25, 0.25, 0.25], ["Sn", "4a", 0, 0, 0], ["S", "8h", 0, 0.0212, 0.2492], ["S", "8i", 0.2493, 0.25, 0.4903]], "relaxed_in": "r²SCAN", "starting_structure": "a calculated one from the Materials Project"}, "values": {"refractive_index_at_long_wavelengths": 2.74, "electronic_permittivity": 7.5, "refractive_index_at_589_nm": 3.02, "refractive_index_at_589_nm_by_polarisation": {"along a": 3.05, "along b": 2.96, "along c": 3.05}, "birefringence_at_long_wavelengths": 0.095, "birefringence_at_589_nm": 0.091, "abbe_number": null, "onset_of_direct_absorption_at_1_per_μm_eV": 1.56, "onset_above_band_gap_eV": 0.1, "onset_of_direct_absorption_at_10_per_μm_eV": 2.37, "direct_absorption_at_589_nm_per_μm": 4.1, "efficiency_of_an_ideal_solar_cell_0.5_μm_thick_by_direct_absorption_percent": 28.1}, "ground_state": {"method": "r²SCAN", "program": "dft", "energy_above_hull_meV_per_atom": 0, "magnetic_order": "none"}, "notes_on_the_results": {"notes": ["Every transition is moved up by 0.66 eV, which makes the least direct gap 1.52 eV, as in HSE06. The band gap in HSE06 is 1.46 eV, and without phonons nothing is absorbed between the two.", "The transition across r²SCAN's least direct gap, at Γ, is weak: its Kane energy 2|p|²/m is 0.85 eV, as a mean over polarisations (2.6 along a, 0.00 along b and 0.00 along c). That is summed over the 2 transitions within about 0.03 eV of the lowest. The first transition at that point whose mean Kane energy is 1 eV or more lies 1.93 eV higher.", "Some polarisation reaches 1 per μm at 1.53 eV, and at 1.65 eV all of them do, a spread of 0.12 eV. By axis, it is first reached at 1.53 eV along a, 1.65 eV along b and 1.58 eV along c.", "Up to 9 eV, the mean ε₂, smoothed, has a peak of 11 at 7.3 eV.", "Light of 589 nm lies above the direct gap, so the index there is the real part of a complex one, which we haven't tested and which can change fast with the wavelength. The mean index doesn't rise from 656 nm to 486, where it is 2.96 and 2.96, so it has no Abbe number.", "Sunlight (AM1.5G) offers 30.5 mA/cm² above the band gap of 1.46 eV, of which a film 500 nm thick on a mirror, with no reflection at its front, absorbs 26.4 by direct transitions. With only the radiative loss of a perfect absorber with that gap, a film's efficiency would be 28.1%."]}, "run_times": {"this_property": ["HSE06 single point with band energies (14 atoms, 4×4×4 k-mesh, bands at 3 k-points): 33 s on 16 vCPUs (AMD EPYC).", "r²SCAN single point with independent-particle optics, 2 runs (14 atoms, 5×5×5 k-mesh): 17 s (1 k-point for the optics, 20 empty bands) and 5.6 min (53 empty bands) on 4 vCPUs (AMD EPYC).", "Together these used 32 vCPU-minutes."]}}